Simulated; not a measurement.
{"formula": "Ti6AuSb2", "space_group": "P-62m", "property": "plasma frequency and Fermi velocity", "method": {"name": "r²SCAN", "program": "The DFT code and BoltzTraP2 26.3.1", "known_error": "In our tests on 28 metals, its plasma frequencies missed the measured ones by 13% in the median and were mostly too high, most of all in the magnets Fe and FeSn, at 1.7 and 2.6 times the measured."}, "notes": ["BoltzTraP2 interpolated the bands from 120 irreducible k-points. The sums over the Fermi surface are at 300 K, without spin–orbit coupling. The plasma frequency is Drude's, unscreened. All electrons are taken to have one mean free path λ, which isn't calculated. Correlations that make electrons heavier are left out."], "values": {"plasma_frequency_eV": 2.64, "rms_fermi_velocity_1e5_m_per_s": 2.58, "resistivity_times_mean_free_path_1e-16_ohm_m2": 18.5, "lowest_plasma_frequency_eV": 1.35, "highest_plasma_frequency_eV": 4.16, "resistivity_times_mean_free_path_along_best_axis_1e-16_ohm_m2": 7.57, "resistivity_times_mean_free_path_along_worst_axis_1e-16_ohm_m2": 66.5}, "structure": {"cell": {"a": 7.322, "c": 3.56}, "sites": [["Ti", "3f", 0.4042, 0, 0], ["Ti", "3g", 0.744, 0, 0.5], ["Au", "1a", 0, 0, 0], ["Sb", "2d", "1/3", "2/3", 0.5]], "relaxed_in": "r²SCAN", "starting_structure": "a calculated one from the Open Quantum Materials Database"}, "ground_state": {"method": "r²SCAN", "program": "dft", "energy_above_hull_meV_per_atom": 56, "magnetic_order": "none"}, "notes_on_the_results": {"notes": ["The plasma frequency is 1.35 eV in the ab plane and 4.16 along c, with a root mean square of 2.64. On their own k-mesh, these sums have 0.74 states per eV and atom at the Fermi level.", "The resistivity times λ is 66.5 × 10⁻¹⁶ Ω m² in the ab plane and 7.57 along c, with a harmonic mean of 18.5."]}, "run_times": {"this_property": ["r²SCAN single point with band energies, 2 runs (9 atoms, 297 k-points): 24 s (bands at 56 k-points) and 34 s (bands at 120 k-points) on 4 vCPUs (AMD EPYC).", "r²SCAN single point with band energies (9 atoms, 297 k-points, bands at 320 k-points): 27 s on 16 vCPUs (AMD EPYC).", "BoltzTraP2, band interpolation and Boltzmann transport, 2 runs (9 atoms, 11 bands): 5 s (56 irreducible k-points) and 5 s (120 irreducible k-points) on 4 vCPUs (AMD EPYC).", "Together these used 12 vCPU-minutes."]}}